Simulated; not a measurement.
{"reaction": "[WO₄]²⁻ + C₂H₅NO₂ ⇌ [WO₃(C₂H₃NO₂)(H₂O)]²⁻", "what": "Exchange of hydroxide, oxide or water for C₂H₅NO₂, to give W(VI) with 1 × acetohydroxamate, at a net charge of −2", "ligand": {"name": "acetohydroxamate", "as_a_neutral_molecule": "C₂H₅NO₂", "SMILES_without_its_movable_protons,_and_with_its_donors_numbered": "CC(=[O:1])[N-:3][O-:2]"}, "about": "An equilibrium in water at 25 °C and infinite dilution, of the sort that decides what wet etches, cleans and polishes dissolve and keep in solution. A complex here has one central atom, and is given in its lowest form found, with whatever number of bound waters that has. Ions and ligands are crossed to fill series, so many of these species would really precipitate, polymerise or react further, or form too slowly to be seen, and none of that is considered.", "series": ["Exchange of hydroxide, oxide or water for C₂H₅NO₂, to give M(VI) with 1 × acetohydroxamate, at a net charge of −2", "Exchange of hydroxide, oxide or water for L, with a charge of 0, to give W(VI) with 1 × L, at a net charge of −2", "Exchange of hydroxide, oxide or water for C₂H₅NO₂, to give W(VI) with n × acetohydroxamate, at a net charge of −2", "Exchange of hydroxide, oxide or water for C₂H₅NO₂, to give W(VI) with 1 × acetohydroxamate, at a net charge of q"], "method": {"solvent": "There are two models of the water, both inside a continuum. The fuller one gives each solute 12 explicit outer waters, beyond any that are bound to its centre. The other has no outer waters. The continuum has no hydrogen bonds, and hydrates small or highly charged ions too weakly, so without outer waters a reaction that neutralises charge is often too favourable by many powers of ten.", "structures": "The learned potential OrbMol-v2, with a cheap continuum and corrections from DFT, searched the number of bound waters, the donors, the protons' places, the shape and the conformation. The lowest forms were then relaxed in B3LYP-D4 by PySCF, in C-PCM water with SMD's radii, with def2-SVP on H to F, def2-TZVP on heavier atoms (less the main groups' f functions), and diffuse functions on N, chalcogens and halogens. They were ranked by their free energy in ωB97M-V, the main method, less 8 kJ/mol for each bound water, which is our estimate of its gain from outer waters. The lowest was given outer waters, as were any close second and any likely form with one or two more bound waters, which may last only among outer ones. The lowest of those was then taken, by that method and the potential's vibrations, or by DFT's own where those were in doubt. It's used in every method. The model with no outer waters uses the form from which that cluster was begun, which needn't be its own lowest. Except under its clusters, a species is described below as it is with no outer waters.", "outer_waters": "The learned potential searched about 250 arrangements of the outer waters on that form, and B3LYP-D4 relaxed the whole of the likeliest cluster in which the solute keeps its protons and ligands. Its vibrations are from one-sided differences of DFT's forces, less the potential's estimate of their anharmonic error. A solute X has the chemical potential of X(H₂O)₁₂, less that of (H₂O)₁₂ at a twelfth of the liquid's concentration. One minimum so stands for the liquid's many arrangements. Bound waters may come off as it relaxes, which leaves more than 12 outer ones, and those further ones are subtracted at water's own chemical potential. The solute's conformation isn't searched again among the waters, so it may keep an inner hydrogen bond that they would really open. A free ligand, or an ion with only water's ligands, usually has the mean of two or three independent searches. Any CCSD(T) value with outer waters is ωB97M-V's, plus what CCSD(T) changes in the reaction without them, in which each proton is for this counted as H₃O⁺ less H₂O. There is none if a species has another form among the waters.", "free_energies": "All methods share the terms for nuclear motion: a rigid rotor with B3LYP-D4's unscaled harmonic vibrations, from differences of its forces, with Grimme's free-rotor entropy for modes under about 100 cm⁻¹. Small imaginary wavenumbers, which waters' nearly free turns often give, count as real. The terms include the spin's multiplicity and the symmetry number, which for a complex and its clusters is that of its donors on the nearest ideal polyhedron, halved if it's chiral and its ligand isn't. A linear complex has the whole molecule's, if that is larger. Other forms, conformers and orbital degeneracy aren't counted. Solutes are at 1 mol/L, and water is the pure liquid.", "stand_ins": "So it searched again, with a closed-shell element standing in for the centre, for the forms and outer waters of [WO₄]²⁻, and for the forms and outer waters of [WO₃(C₂H₃NO₂)]²⁻. DFT relaxed both results with the real element, and the second was taken if it was clearly lower or a new form.", "energies": "Final energies are single points by PySCF, in the def2-TZVPD basis with density fitting, in SMD's continuum of water at 25 °C, with SMD18's radii for Br and I and at least 2 Å for each metal. Elements past Kr have def2's scalar-relativistic core potentials, and there is no other relativity, no spin–orbit coupling and no counterpoise correction. The second continuum is C-PCM, with 1.2 times the van der Waals radii (1.32 Å for H, and at least 2.4 Å for metals) and no surface tensions. The values in a vacuum are on the same structures. There most ions with two or more negative charges don't bind their last electrons, which only the basis holds in. CCSD(T) is a composite estimate of its basis limit in a vacuum, with ωB97M-V's solvation energy added: Hartree–Fock in quadruple zeta, MP2's correlation extrapolated from triple and quadruple zeta (both by PySCF), and Psi4's DLPNO-CCSD(T) less its local MP2 in triple zeta, with its normal cut-offs, but for a tight one on pairs and looser ones on triples. The bases are jun-cc-pV(n+d)Z for H, B to F and Al to Cl, cc-pwCVnZ for the d block, and aug-cc-pwCVnZ less its highest diffuse shell for the heavier p block, with core potentials from Cu on. The d block's outer cores and the heavier p block's d shells are correlated, and other cores are frozen. On 14 small reactions of ours, the local approximation was 0.014 eV (0.6% of their mean size) from canonical CCSD(T) on average, and at most 0.04 eV (3%), and bound every complex a little too weakly. The local approximation can err more for a metal's oxo ions than for other species. On seven such reactions it was within 0.04 eV of canonical CCSD(T) for four, and off by 1.0, 2.2 and 2.3 powers of ten for the rest, the last being for HMnO₄'s pKa with no outer waters, which it puts at −2.0 against the canonical −4.3 (about 50% off).", "water": "With outer waters, a water molecule's chemical potential is the step from (H₂O)₁₂ to (H₂O)₁₃, by the means of about 16 searches of each. Without them, it's that of one molecule in the continuum, at 55.34 mol/L.", "properties": "Charges, spins and Wiberg's bond orders are of ωB97M-V's orbitals in SMD, in intrinsic atomic orbitals that are built on the free atoms' Hartree–Fock orbitals. The frontier levels are that calculation's too, where the lowest empty one is often a diffuse state, and the dipole is about the centre of mass.", "tests": "Of 464 species that were searched again with twice the starts, 13 came out over 14 kJ/mol lower with outer waters, which is 2.5 powers of ten in a constant, and 13 as much higher. The largest fall was 25 kJ/mol. Of 925 searches of outer waters on ions that had several, 1 ended over 25 kJ/mol above their middle one, or the lower of two. Such a stray is left out, but wouldn't be noticed in a complex with a ligand, which nearly always has only one. In 189 reactions with no outer waters, ωB97M-V/def2-QZVPPD was 2.9 kJ/mol from the main method on average (4.2% of their free energies' mean size). In 189 reactions with no outer waters, ωB97M-V by Psi4 was 0.9 kJ/mol from the main method on average (1.3% of their free energies' mean size).", "runs": "The runs below include those on rival forms, whose warnings needn't apply to the forms that are used."}, "results": [{"model": "with 12 outer waters", "equation": "[WO₄]²⁻ + C₂H₅NO₂ ⇌ [WO₃(C₂H₃NO₂)(H₂O)]²⁻", "known_error": "We found too few measured constants of this sort to check it. As a rough guide, this is the check of our binding constants. Against 553 binding constants that were measured, or follow from measured constants, ωB97M-V's values with 12 outer waters were 2.5 powers of ten off on average (50% of their mean size), with a mean error of +1.8.", "scatter": "Independent searches of one solute's outer waters scatter by about 6 kJ/mol, which here is a standard deviation of about 1.3 in the value.", "log₁₀ K of exchange": {"ωB97M-V": 0.7, "PBE0-D3(BJ)": -2.3, "r²SCAN-D4": 0.4}, "agreement": "The 3 methods differ in sign, and span 3.0. They share the structures and the model of the water, whose errors aren't in that spread."}, {"model": "with no outer waters", "equation": "[WO₄]²⁻ + C₂H₅NO₂ ⇌ [WO₃(C₂H₃NO₂)]²⁻ + H₂O", "known_error": "We found too few measured constants of this sort to check it. As a rough guide, this is the check of our binding constants. Against 553 binding constants that were measured, or follow from measured constants, ωB97M-V's values with no outer waters were 9.3 powers of ten off on average (185% of their mean size), with a mean error of +9.3.", "log₁₀ K of exchange": {"ωB97M-V": 1.9, "PBE0-D3(BJ)": 0.8, "r²SCAN-D4": 2.3, "LC-ωPBE-D3(BJ)": 0.7}, "in_another_continuum": {"ωB97M-V in C-PCM": 3.2}}], "free_energy's_parts_kJ_per_mol": {"ωB97M-V energy in a vacuum": -93.5, "ωB97M-V SMD solvation": 69.6, "B3LYP-D4 nuclear motion, with spin and symmetry": 12.9, "total with no outer waters": -11.0, "ωB97M-V change to the model with outer waters": 7.2, "total with 12 outer waters": -3.8}, "species": [{"species": "[WO₄]²⁻", "spin": "singlet", "coordination_number": 4, "shape": "tetrahedral", "bonds_to_the_centre": [{"donor": "O", "B3LYP-D4_lengths_Å": [1.795, 1.795, 1.795, 1.795], "ωB97M-V_bond_orders": [1.31, 1.31, 1.31, 1.31]}], "ωB97M-V_charges_e": {"W": 1.99, "O, on average": -1.0}, "ωB97M-V_levels_eV": {"highest filled": -9.658, "lowest empty": 1.085}, "ωB97M-V_dipole_D": 0.0, "ωB97M-V_SMD_solvation_energy_kJ_per_mol": -933.3, "CCSD_T1_diagnostic": 0.0237, "B3LYP-D4_zero_point_energy_kJ_per_mol": 28.0, "B3LYP-D4_symmetric_stretch_of_the_bonds_to_the_centre_cm⁻¹": 911, "symmetry_number": 12, "searched": {"relaxations by the learned potential": 528, "constitutions ranked by DFT": 23, "forms that DFT began to relax": 11}, "its_clusters_with_outer_waters": [{"hydrogen_bonds_given_to_the_outer_waters": 0, "hydrogen_bonds_taken_from_them": 8, "ωB97M-V_charge_on_them_e": -0.57, "B3LYP-D4_bonds_to_the_centre_Å": {"O": [1.791, 1.792, 1.795, 1.796]}, "ωB97M-V_chemical_potential_less_that_with_no_outer_waters_kJ_per_mol": -34.4}, {"hydrogen_bonds_given_to_the_outer_waters": 0, "hydrogen_bonds_taken_from_them": 8, "ωB97M-V_charge_on_them_e": -0.56, "B3LYP-D4_bonds_to_the_centre_Å": {"O": [1.782, 1.79, 1.794, 1.812]}, "ωB97M-V_chemical_potential_less_that_with_no_outer_waters_kJ_per_mol": -26.1}, {"hydrogen_bonds_given_to_the_outer_waters": 0, "hydrogen_bonds_taken_from_them": 9, "ωB97M-V_charge_on_them_e": -0.61, "B3LYP-D4_bonds_to_the_centre_Å": {"O": [1.78, 1.789, 1.802, 1.805]}, "ωB97M-V_chemical_potential_less_that_with_no_outer_waters_kJ_per_mol": -30.8}]}, {"species": "C₂H₅NO₂", "spin": "singlet", "the_ligands'_movable_protons_are_on": {"amide N": 1, "O on N": 1}, "most_positive_proton": {"on": "O", "ωB97M-V_charge_e": 0.414, "B3LYP-D4_bond_length_Å": 0.982}, "ωB97M-V_most_negative_donor's_charge_e": -0.68, "ωB97M-V_levels_eV": {"highest filled": -9.437, "lowest empty": 1.103}, "ωB97M-V_dipole_D": 4.94, "ωB97M-V_SMD_solvation_energy_kJ_per_mol": -39.8, "CCSD_T1_diagnostic": 0.0153, "B3LYP-D4_zero_point_energy_kJ_per_mol": 201.1, "symmetry_number": 1, "searched": {"relaxations by the learned potential": 132, "constitutions ranked by DFT": 3, "forms that DFT began to relax": 4}, "its_clusters_with_outer_waters": [{"hydrogen_bonds_given_to_the_outer_waters": 2, "hydrogen_bonds_taken_from_them": 3, "ωB97M-V_charge_on_them_e": -0.04, "ωB97M-V_chemical_potential_less_that_with_no_outer_waters_kJ_per_mol": 6.0}, {"hydrogen_bonds_given_to_the_outer_waters": 2, "hydrogen_bonds_taken_from_them": 3, "ωB97M-V_charge_on_them_e": 0.0, "ωB97M-V_chemical_potential_less_that_with_no_outer_waters_kJ_per_mol": 9.5}, {"hydrogen_bonds_given_to_the_outer_waters": 2, "hydrogen_bonds_taken_from_them": 3, "ωB97M-V_charge_on_them_e": -0.02, "ωB97M-V_chemical_potential_less_that_with_no_outer_waters_kJ_per_mol": 3.8}]}, {"species": "[WO₃(C₂H₃NO₂)]²⁻", "spin": "singlet", "coordination_number": 5, "shape": "distorted trigonal bipyramidal", "opposite_each_other": ["O and carbonyl O of C₂H₃NO₂"], "bonds_to_the_centre": [{"donor": "O on N of C₂H₃NO₂", "B3LYP-D4_lengths_Å": [2.03], "ωB97M-V_bond_orders": [0.61]}, {"donor": "carbonyl O of C₂H₃NO₂", "B3LYP-D4_lengths_Å": [2.156], "ωB97M-V_bond_orders": [0.39]}, {"donor": "O", "B3LYP-D4_lengths_Å": [1.779, 1.78, 1.783], "ωB97M-V_bond_orders": [1.4, 1.4, 1.41]}], "ωB97M-V_charges_e": {"W": 1.98, "C₂H₃NO₂": -1.23, "O, on average": -0.92}, "ωB97M-V_levels_eV": {"highest filled": -8.293, "lowest empty": 1.082}, "ωB97M-V_dipole_D": 6.15, "ωB97M-V_SMD_solvation_energy_kJ_per_mol": -872.7, "CCSD_T1_diagnostic": 0.0223, "B3LYP-D4_zero_point_energy_kJ_per_mol": 167.5, "symmetry_number": 1, "searched": {"relaxations by the learned potential": 528, "constitutions ranked by DFT": 83, "forms that DFT began to relax": 22}, "other_forms": [{"form": "[WO₃(C₂H₃NO₂)(H₂O)]²⁻", "spin": "singlet", "shape": "octahedral", "donors": {"carbonyl O of C₂H₃NO₂": 1, "O on N of C₂H₃NO₂": 1, "H₂O": 1, "O": 3}, "free_energy_above_it_with_no_outer_waters_kJ_per_mol": {"ωB97M-V": 14.7, "PBE0-D3(BJ)": 19.5, "r²SCAN-D4": 13.5, "LC-ωPBE-D3(BJ)": 17.9}}, {"form": "[WO₃(C₂H₄NO₂)(OH)]²⁻", "spin": "singlet", "shape": "octahedral", "donors": {"carbonyl O of C₂H₄NO₂": 1, "O on N of C₂H₄NO₂": 1, "O": 3, "OH": 1}, "the_ligands'_movable_protons_are_on": {"amide N": 1}, "free_energy_above_it_with_no_outer_waters_kJ_per_mol": {"ωB97M-V": 23.1, "PBE0-D3(BJ)": 25.7, "r²SCAN-D4": 19.8, "LC-ωPBE-D3(BJ)": 18.9}}], "B3LYP-D4_harmonic_wavenumbers_cm⁻¹": "50 96 166 170 230 239 275 313 328 332 352 487 578 634 688 792 801 904 942 1015 1035 1041 1347 1415 1422 1423 1630 3034 3109 3149", "B3LYP-D4_atoms_Å": "W 0.000 0.000 0.000; C -2.581 3.518 -0.648; C -1.910 2.180 -0.680; O -0.901 1.955 0.124; N -2.321 1.253 -1.491; O -1.533 0.098 -1.326; H -2.979 3.714 0.362; H -1.850 4.311 -0.875; H -3.403 3.565 -1.374; O -0.240 -0.191 1.753; O 0.216 -1.672 -0.580; O 1.576 0.764 -0.313", "its_clusters_with_outer_waters": [{"its_form_in_this_cluster": {"form": "[WO₃(C₂H₃NO₂)(H₂O)]²⁻", "spin": "singlet", "shape": "octahedral", "donors": {"carbonyl O of C₂H₃NO₂": 1, "O on N of C₂H₃NO₂": 1, "O": 3, "H₂O": 1}}, "hydrogen_bonds_given_to_the_outer_waters": 2, "hydrogen_bonds_taken_from_them": 10, "ωB97M-V_charge_on_them_e": -0.55, "B3LYP-D4_bonds_to_the_centre_Å": {"O on N of C₂H₃NO₂": [2.054], "carbonyl O of C₂H₃NO₂": [2.18], "O": [1.772, 1.775, 1.812], "H₂O": [2.407]}, "ωB97M-V_chemical_potential_less_that_with_no_outer_waters_kJ_per_mol": -25.8}], "the_first_cluster's_B3LYP-D4_atoms_Å": "W 0.000 0.000 0.000; C -3.159 3.089 0.238; C -2.280 1.928 -0.098; O -1.131 1.793 0.507; N -2.653 1.069 -1.006; O -1.682 0.077 -1.177; H -3.366 3.098 1.319; H -2.639 4.028 -0.009; H -4.103 3.041 -0.318; O -0.718 -0.938 1.324; O 0.694 -1.250 -1.046; O 1.423 0.785 0.800; O 3.918 -0.243 0.487; H 4.494 0.395 0.932; H 3.007 0.129 0.601; O -0.751 -3.621 -1.324; H -0.170 -2.837 -1.197; H -1.575 -3.219 -1.674; O 0.651 1.508 -1.759; H 1.094 2.300 -1.380; H -0.076 1.837 -2.341; O 0.100 0.894 5.120; H 0.681 0.888 5.895; H 0.610 1.383 4.420; O -4.869 -0.563 -0.684; H -5.631 -0.112 -0.290; H -4.199 0.150 -0.853; O 2.103 3.261 -0.151; H 2.019 2.376 0.280; H 1.461 3.799 0.352; O -0.046 -1.635 3.902; H 0.002 -0.769 4.364; H -0.279 -1.400 2.975; O -1.494 2.279 -3.345; H -2.152 1.996 -2.674; H -1.616 3.237 -3.422; O -2.850 -2.049 -2.361; H -2.395 -1.260 -1.970; H -3.725 -2.029 -1.941; O -3.338 -1.933 1.298; H -2.430 -1.560 1.248; H -3.853 -1.458 0.613; O 0.006 3.999 1.634; H -0.658 4.676 1.831; H -0.492 3.238 1.245; O 1.468 2.151 3.153; H 0.971 2.932 2.833; H 1.483 1.569 2.352"}], "run_times": ["a search by a learned potential (OrbMol-v2, with a cheap continuum), with single points by B3LYP-D4 in C-PCM water in PySCF, 4 runs (3 to 21 atoms): 18 to 398 s each on 8 vCPUs (AMD EPYC).", "relaxation of the likeliest forms by B3LYP-D4 in C-PCM water, in PySCF, 6 runs (3 to 10 atoms): 17 to 96 s each on 4 vCPUs (AMD EPYC).", "a search by a learned potential (OrbMol-v2, with a cheap continuum), with single points and forces by B3LYP-D4 in C-PCM water in PySCF, 2 runs (14 to 21 atoms): 142 to 522 s each on 8 vCPUs (AMD EPYC).", "a search by a learned potential (OrbMol-v2, with a cheap continuum and a closed-shell stand-in for the centre), with single points by B3LYP-D4 in C-PCM water in PySCF (14 atoms): 41 s on 8 vCPUs (AMD EPYC).", "a search by a learned potential (OrbMol-v2, with a cheap continuum and a closed-shell stand-in for the centre), with single points and forces by B3LYP-D4 in C-PCM water in PySCF, 2 runs (14 to 21 atoms): 165 to 612 s each on 8 vCPUs (AMD EPYC).", "vibrations by B3LYP-D4 in C-PCM water, in PySCF, 3 runs (3 to 10 atoms): 5 to 99 s each on 4 vCPUs (AMD EPYC).", "def2-TZVPD single points in PySCF, in four functionals in SMD water, and in ωB97M-V also in C-PCM and a vacuum, 12 runs (3 to 18 atoms): 11 to 901 s each on 4 vCPUs (AMD EPYC, Intel Xeon).", "a search for forms with more bound waters by a learned potential (OrbMol-v2, with a cheap continuum), with single points by B3LYP-D4 in C-PCM water in PySCF, 2 runs (11 to 18 atoms): 37 to 72 s each on 8 vCPUs (AMD EPYC).", "a search of outer waters by a learned potential (OrbMol-v2, with a cheap continuum), 8 runs (41 to 51 atoms): 595 to 983 s each on 32 vCPUs (AMD EPYC, Intel Xeon).", "relaxation with outer waters by B3LYP-D4 in C-PCM water, in PySCF, 13 runs (41 to 51 atoms): 311 to 1,761 s each on 16 vCPUs (AMD EPYC, Intel Xeon).", "a search of outer waters by a learned potential (OrbMol-v2, with a cheap continuum), with a closed-shell stand-in for the centre, 5 runs (41 to 51 atoms): 392 to 1,299 s each on 32 vCPUs (AMD EPYC, Intel Xeon).", "vibrations with outer waters by B3LYP-D4 in C-PCM water, in PySCF, 8 runs (41 to 48 atoms): 1,348 to 1,826 s each on 32 vCPUs (AMD EPYC).", "def2-TZVPD single points in PySCF, in three functionals in SMD water, 8 runs (41 to 51 atoms): 569 to 1,587 s each on 16 vCPUs (AMD EPYC, Intel Xeon).", "relaxation of the likeliest forms by B3LYP-D4 in C-PCM water, in PySCF, 3 runs (15 to 18 atoms): 248 to 371 s each on 8 vCPUs (AMD EPYC, Intel Xeon).", "vibrations by B3LYP-D4 in C-PCM water, in PySCF, 3 runs (12 to 15 atoms): 165 to 349 s each on 16 vCPUs (AMD EPYC, Intel Xeon)."]}